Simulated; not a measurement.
{"series": "Mo adatoms on Cu(111), with a quarter monolayer of an adsorbate", "what_changes": "the adsorbate", "about": "These values are gathered from the members' own records, and the series may have further members that aren't given here. A pair of members is compared in the methods that have both. The methods disagree on it if two put it in opposite orders, each by more than any stated margin, and it's otherwise too close to tell if one is within that margin. Signs are counted likewise. A percentage is null where the mean size is within the margin. Agreement between methods doesn't show that they're right.", "quantities": [{"quantity": "barrier for hopping, in the easiest direction, in eV", "methods_and_checks": [{"for": ["none"], "about": "Plane-wave PAW in the DFT code. Sites and paths were searched on a learned potential that was corrected to each member's first method, and were converged in every semilocal one, while any hybrid's values are single points. A barrier for hopping is the highest saddle on the lowest route that was found from the adatom's lowest site to a copy of it, less that site's energy. On flat faces, mostly of metals, r²SCAN+rVV10's barriers have a median error of 26% against 87 measurements, which misses our mark of 20%."}, {"for": ["S"], "about": "Plane-wave PAW in the DFT code. Sites and paths were searched on a learned potential that was corrected to each member's first method, and were converged in every semilocal one, while any hybrid's values are single points. A barrier for hopping is the highest saddle on the lowest route that was found from the adatom's lowest site to a copy of it, less that site's energy. On flat faces, mostly of metals, r²SCAN+rVV10's barriers have a median error of 26% against 87 measurements, which misses our mark of 20%. No strained, capped, alloyed or partly covered metal was among them."}], "members": [{"member": "none", "r²SCAN+rVV10": 0.021, "PBEsol": 0.021, "RPBE": 0.019}, {"member": "S", "r²SCAN+rVV10": 1.27, "PBEsol": 1.645, "RPBE": 1.577}], "agreement": {"margin": 0.02, "all methods": {"on_each_member's_sign": {"agree": 1, "disagree": 0, "too_close_to_tell": 1}, "on_each_pair's_order": {"agree": 1, "disagree": 0}}, "PBEsol against r²SCAN+rVV10": {"on_each_member's_sign": {"agree": 2, "disagree": 0}, "on_each_pair's_order": {"agree": 1, "disagree": 0}, "mean_difference": 0.188, "mean_absolute_difference_as_percent_of_the_mean_size": 29.0, "mean_absolute_difference_in_changes_between_members_as_percent_of_their_mean_size": 30.0}, "RPBE against r²SCAN+rVV10": {"on_each_member's_sign": {"agree": 1, "disagree": 0, "too_close_to_tell": 1}, "on_each_pair's_order": {"agree": 1, "disagree": 0}, "mean_difference": 0.152, "mean_absolute_difference_as_percent_of_the_mean_size": 23.9, "mean_absolute_difference_in_changes_between_members_as_percent_of_their_mean_size": 24.7}}}, {"quantity": "adsorption energy, in eV", "methods_and_checks": ["Plane-wave PAW in the DFT code. Sites and paths were searched on a learned potential that was corrected to each member's first method, and were converged in every semilocal one, while any hybrid's values are single points. An adsorption energy is from the clean slab and the free atom, and is negative where the atom binds. Against 26 measured adsorption energies of metal atoms, nearly all on metals, r²SCAN+rVV10's median error is 26% (0.53 eV; always guessing the measured median gives 15%), and it binds too strongly in 21. That misses our mark of 10%."], "members": [{"member": "none", "r²SCAN+rVV10": -2.536, "PBEsol": -2.866, "RPBE": -2.032}, {"member": "N", "note": "Its own record lists a doubt, and the adatom is only metastable on the surface. A rearranged structure has an adsorption energy of -8.59 eV in r²SCAN+rVV10.", "r²SCAN+rVV10": -8.201, "PBEsol": -9.071, "RPBE": -7.833}, {"member": "O", "note": "Its own record lists a doubt, and the adatom is only metastable on the surface. A rearranged structure has an adsorption energy of -7.82 eV in r²SCAN+rVV10.", "r²SCAN+rVV10": -7.493, "PBEsol": -8.584}, {"member": "S", "r²SCAN+rVV10": -5.019, "PBEsol": -6.124, "RPBE": -4.882}, {"member": "Cl", "note": "Its own record lists a doubt, and the adatom is only metastable on the surface. A rearranged structure has an adsorption energy of -4.33 eV in r²SCAN+rVV10. In r²SCAN+rVV10 and PBEsol its slab has a lower, reconstructed top layer, from which any adsorption energy counts.", "r²SCAN+rVV10": -3.764, "PBEsol": -4.624}, {"member": "I", "note": "Its own record lists a doubt, and the adatom is only metastable on the surface. A rearranged structure has an adsorption energy of -3.78 eV in r²SCAN+rVV10.", "r²SCAN+rVV10": -3.449, "PBEsol": -4.186, "RPBE": -3.323}], "agreement": {"margin": 0.02, "all methods": {"on_each_member's_sign": {"agree": 6, "disagree": 0}, "on_each_pair's_order": {"agree": 15, "disagree": 0}}, "PBEsol against r²SCAN+rVV10": {"on_each_member's_sign": {"agree": 6, "disagree": 0}, "on_each_pair's_order": {"agree": 15, "disagree": 0}, "mean_difference": -0.832, "mean_absolute_difference_as_percent_of_the_mean_size": 16.4, "mean_absolute_difference_in_changes_between_members_as_percent_of_their_mean_size": 11.9}, "RPBE against r²SCAN+rVV10": {"on_each_member's_sign": {"agree": 4, "disagree": 0}, "on_each_pair's_order": {"agree": 6, "disagree": 0}, "mean_difference": 0.284, "mean_absolute_difference_as_percent_of_the_mean_size": 5.9, "mean_absolute_difference_in_changes_between_members_as_percent_of_their_mean_size": 7.4}}}]}